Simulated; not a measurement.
{"formula": "CaLa2Se4", "space_group": "I-42d", "property": "electronic permittivity and Born charges", "method": {"name": "HSE06 perturbation theory, with the ions held, on the structure from r²SCAN+rVV10", "program": "dft", "known_error": "In our tests of HSE06 on 19 crystals without moments, the electronic permittivity was typically 2% from the measured one, and at worst 35% too low."}, "notes": ["The indices and the reflectance, at normal incidence, hold well below the gap and above the vibrations, and the polarisability is by Clausius and Mossotti's relation. A single permittivity is a mean over directions, and the single index and the reflectance follow from the mean electronic permittivity. The principal indices are listed lowest first, and the birefringence is their spread.", "Tensors have x along a and y in the plane of a and b, and a Born tensor is that of the atom at its site's listed position, with a row for each direction of the field.", "The structure's stability wasn't tested in HSE06.", "The remaining notes are on the crystal's structure and ground state.", "The gap in r²SCAN+rVV10 is typically 20 to 30% too narrow, by our tests."], "caution": "Some of these results are doubtful; see the notes after them.", "values": {"electronic_permittivity": 7.38, "refractive_index": 2.72, "principal_refractive_indices": [2.71, 2.71, 2.728], "birefringence": 0.018, "reflectance_below_the_gap": 0.213, "electronic_polarisability_Å3_per_formula_unit": 29.7, "electronic_permittivity_tensor": [[7.35, 0, 0], [0, 7.35, 0], [0, 0, 7.44]], "born_charges_e": [{"site": "Ca", "mean": 2.62, "tensor": [[2.5, 0.05, 0], [-0.05, 2.5, 0], [0, 0, 2.87]]}, {"site": "La", "mean": 4.09, "tensor": [[3.98, 0, 0], [0, 4.33, -0.16], [0, -0.17, 3.95]]}, {"site": "Se", "mean": -2.7, "tensor": [[-3.04, 0.11, 0.26], [0.12, -2.36, -0.16], [0.4, -0.04, -2.69]]}]}, "structure": {"cell": {"a": 8.986, "c": 9.066}, "sites": [["Ca", "4a", 0, 0, 0], ["La", "8d", 0.3713, 0.25, 0.125], ["Se", "16e", 0.073, 0.18, 0.3025]], "relaxed_in": "r²SCAN+rVV10", "starting_structure": "a calculated one, made by putting other elements into a structure from the Materials Project or the Crystallography Open Database and relaxing it with the learned potential PET-OMat"}, "ground_state": {"method": "r²SCAN+rVV10", "program": "dft", "energy_above_hull_meV_per_atom": 6, "magnetic_order": "none"}, "notes_on_the_results": {"notes": ["Those differ slightly, which adds to the error of any difference between the runs, and can by itself fail a check.", "The field's first k-mesh was too coarse, so HSE06's response is from a finer one."]}, "run_times": {"this_property": ["HSE06 single point (14 atoms, 16 k-points): 16 s on 16 vCPUs (AMD EPYC).", "HSE06 DFPT permittivity and Born charges with their ground state (14 atoms, 16 k-points): 9.2 min on 32 vCPUs (Intel Xeon).", "r²SCAN DFPT permittivity and Born charges with their ground state (14 atoms, 16 k-points): 6.1 min on 4 vCPUs (Intel Xeon).", "r²SCAN DFPT permittivity and Born charges with their ground state (14 atoms, 45 k-points, further k-points of its own for the field's response): 37 s on 16 vCPUs (AMD EPYC).", "HSE06 DFPT permittivity and Born charges with their ground state (14 atoms, 4×4×4 k-mesh, further k-points of its own for the field's response): 5.5 min on 32 vCPUs (Intel Xeon).", "Together these used 8.4 vCPU-hours."]}}